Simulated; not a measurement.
{"formula": "Ba2GaSe4", "space_group": "P2_1/c", "property": "relaxed structure and ground state", "method": {"name": "r²SCAN0", "program": "dft", "in_general": "The crystal is relaxed with density functional theory in a plane-wave PAW code, using r²SCAN0, a hybrid of r²SCAN with a quarter of exact exchange, with spin. DFT starts from a learned potential's guess (PET-MAD or PET-OMat) where that lies near the starting structure, and from the starting structure too where the guess goes far. A few collinear magnetic orders are tried wherever a moment survives, and the relaxation keeps the starting symmetry unless such an order lowers it. All this is at 0 K, for perfectly ordered crystals, without zero-point energy, spin–orbit coupling, a Hubbard U or long-range dispersion forces. Here r²SCAN relaxes each crystal first and searches its magnetic orders. r²SCAN0 then relaxes it again on a coarser k-mesh, and its energy is corrected to the usual mesh by the change that r²SCAN shows between the two. In HSE06, where we tested it, that leaves an error of about 2 meV per atom in an insulator, and up to 20 in a metal. Where both functionals give a crystal no moments and a gap of over 0.15 eV, and r²SCAN shows that the coarser mesh displaces its structure, that is corrected in the same way.", "caveats": ["Here k is in the reciprocal axes of the conventional cell. r²SCAN0 is meant for wide gaps. In our tests, those that it put under 5 eV were 0.8 eV too wide on average."]}, "values": {"volume_Å3_per_atom": 30.95, "density_g_per_cm3": 5.06, "formation_energy_eV_per_atom": -1.796, "band_gap_eV": 2.89, "least_direct_gap_eV": 2.89, "magnetic_order": "none"}, "structure": {"cell": {"a": 13.277, "b": 6.461, "c": 20.844, "beta": 104.26}, "sites": [["Ba", "4e", 0.0284, 0.2321, 0.188], ["Ba", "4e", 0.1181, 0.2375, 0.4618], ["Ba", "4e", 0.355, 0.7441, 0.4513], ["Ba", "4e", 0.3936, 0.2348, 0.2841], ["Ga", "4e", 0.1969, 0.6842, 0.5991], ["Ga", "4e", 0.3839, 0.1777, 0.5982], ["Se", "4e", 0.0813, 0.727, 0.1634], ["Se", "4e", 0.1116, 0.7351, 0.4831], ["Se", "4e", 0.1867, 0.0523, 0.3263], ["Se", "4e", 0.188, 0.0814, 0.8254], ["Se", "4e", 0.2289, 0.1849, 0.1252], ["Se", "4e", 0.3717, 0.6917, 0.1151], ["Se", "4e", 0.3834, 0.2461, 0.4869], ["Se", "4e", 0.46, 0.7358, 0.3227]], "relaxed_in": "r²SCAN0", "starting_structure": "a calculated one from the Materials Project", "before_relaxation": {"space_group": "P2_1/c", "cell": {"a": 13.436, "b": 6.541, "c": 21.035, "beta": 104.29}, "sites": [["Ba", "4e", 0.0275, 0.2315, 0.1876], ["Ba", "4e", 0.1184, 0.2372, 0.462], ["Ba", "4e", 0.3542, 0.7432, 0.4515], ["Ba", "4e", 0.3932, 0.235, 0.2838], ["Ga", "4e", 0.1965, 0.6831, 0.5998], ["Ga", "4e", 0.3849, 0.1769, 0.5982], ["Se", "4e", 0.0793, 0.7272, 0.1644], ["Se", "4e", 0.1108, 0.735, 0.4827], ["Se", "4e", 0.1867, 0.0503, 0.3258], ["Se", "4e", 0.1879, 0.0802, 0.8251], ["Se", "4e", 0.2286, 0.1868, 0.1258], ["Se", "4e", 0.3726, 0.693, 0.1157], ["Se", "4e", 0.3837, 0.2453, 0.4857], ["Se", "4e", 0.4579, 0.7362, 0.3218]]}}, "notes_on_the_results": {"notes": ["Relaxed Ba₂GaSe₄: space group P2_1/c, 56 atoms in the primitive cell, 30.95 Å³ per atom, 5.06 g/cm³", "Neighbours: Ba1 has 9 Se at 3.26 to 3.73 Å. Ba2 has 8 Se at 3.23 to 3.52 Å. Ba3 has 8 Se at 3.30 to 3.65 Å [BaSe₈ triangular dodecahedron]. Ba4 has 7 Se at 3.28 to 3.51 Å. Ga1 and Ga2 have 4 Se at 2.34 to 2.46 Å [GaSe₄ tetrahedron, angles 101 to 126°]. Se1, Se7 and Se8 have 1 Ga at 2.34 to 2.38 Å and 4 Ba at 3.23 to 3.73 Å. Se2 has 1 Ga at 2.43 Å and 5 Ba at 3.25 to 3.59 Å. Se3 and Se4 have 1 Se at 2.37 Å and 5 Ba at 3.28 to 3.65 Å. Se5 has 2 Ga at 2.43 and 2.46 Å (114° apart) and 3 Ba (1 at 3.26, 1 at 3.40 and 1 at 3.51 Å). Se6 has 2 Ga at 2.40 and 2.42 Å (114° apart) and 2 Ba at 3.31 and 3.39 Å. The shortest Ba–Ga distance is 3.89 Å.", "Formation energy: −1.796 eV per atom, from bcc Ba (space group Im-3m), α-Ga (space group Cmce) and trigonal Se (space group P3_121).", "Magnetism: no moments.", "r²SCAN had relaxed the crystal to 31.15 Å³ per atom.", "Band gap (r²SCAN0): 2.89 eV, direct, at the zone-boundary point k = (0, 0.5, 0). On this structure r²SCAN's gap is 1.43 eV, and direct. Here k is in the reciprocal axes of the conventional cell. r²SCAN0 is meant for wide gaps. In our tests, those that it put under 5 eV were 0.8 eV too wide on average."]}, "run_times": {"this_calculation": ["The learned potential PET-MAD, first guess at the structure, which DFT may not use (56 atoms): 14 s on 4 vCPUs (AMD EPYC).", "r²SCAN single point, 3 runs (56 atoms): from 46 s (24 k-points) to 59 s (32 k-points) on 16 vCPUs, summing to 2.6 min.", "r²SCAN single point (56 atoms, 3 k-points): 27 s on 4 vCPUs (Intel Xeon).", "r²SCAN relaxation (56 atoms, 8 k-points, 5 steps): 40 s on 16 vCPUs (AMD EPYC).", "r²SCAN0 relaxation (56 atoms, 3 k-points, 6 steps): 2.4 min on 32 vCPUs (AMD EPYC).", "r²SCAN single point with band energies, 2 runs (56 atoms, 8 k-points): 51 s (bands at 11 k-points) and 1.7 min (bands at 44 k-points) on 16 vCPUs (Intel Xeon).", "r²SCAN0 single point (56 atoms, 4 k-points): 61 s on 32 vCPUs (AMD EPYC).", "Together these used 3.4 vCPU-hours."]}}